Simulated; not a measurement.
{"formula": "Y2MgTe4", "space_group": "C2/m", "property": "relaxed structure and formation energy", "method": {"name": "r²SCAN+rVV10", "program": "dft"}, "notes": ["A learned potential took the relaxation's first steps, and DFT finished it. No distortion of lower symmetry was looked for, except any that an order of spins or orbitals brings, so the crystal may be unstable against one.", "The values with spin–orbit coupling rest on a further run, with no atom moved. All the others leave it out.", "The hull is built from a list of measured and predicted phases of these elements, in the same method. Most of those were relaxed by a learned potential and then loosely by DFT, which in a few left the potential's cell as it was.", "In our tests the cohesive energies of 22 transition metals missed by 0.4 eV per atom on average, and a compound carries its elements' errors in proportion.", "A label such as Te1 counts that element's sites, in the structure's order.", "The formation energy is relative to hcp Y (ferromagnetic in r²SCAN+rVV10, unlike the real metal; the moments lower that metal by about 40 meV per Y atom), hcp Mg and trigonal Te.", "The gap in r²SCAN+rVV10 is typically 20 to 30% too narrow, by our tests.", "With spin–orbit coupling a gap in r²SCAN+rVV10 is usually too narrow, so it needn't be nearer the real one than the gap without."], "values": {"formation_energy_eV_per_atom": -1.483, "energy_above_hull_meV_per_atom": 14, "cohesive_energy_eV_per_atom": 4.41, "band_gap_eV": 1.24, "gap_is_direct": false, "least_direct_gap_eV": 1.34, "density_g_per_cm3": 5.28, "volume_Å3_per_atom": 31.99, "magnetic_order": "none", "formation_energy_with_spin_orbit_eV_per_atom": -1.474, "band_gap_with_spin_orbit_eV": 0.97, "least_direct_gap_with_spin_orbit_eV": 1.08, "dimensions_of_bonding": 3, "is_polar": false, "nearest_neighbours_Å": {"Mg–Te": 2.91, "Y–Te": 3.02}, "neighbours": {"Y": "6 Te at 3.02 to 3.13 Å [YTe₆ octahedron, angles 85 to 94°]", "Mg": "6 Te (2 at 2.91 and 4 at 3.01 Å) [MgTe₆ octahedron]", "Te1": "1 Mg at 2.91 Å and 3 Y (2 at 3.02 and 1 at 3.09 Å)", "Te2": "2 Mg at 3.01 Å and 3 Y (1 at 3.08 and 2 at 3.13 Å)"}, "shortest_distances_of_other_pairs_Å": {"Y–Mg": 3.64}, "lowest_mixture_of_other_formulas": [{"formula": "Y2Te3", "space_group": "Fddd", "share_of_atoms": 0.714, "formation_energy_eV_per_atom": -1.685, "structure_is_from": "the Materials Project"}, {"formula": "MgTe", "space_group": "P6_3mc", "share_of_atoms": 0.286, "formation_energy_eV_per_atom": -1.029, "structure_is_from": "the Materials Project"}], "energy_above_that_mixture_meV_per_atom": 14}, "structure": {"cell": {"a": 15.713, "b": 4.3, "c": 7.508, "beta": 118.04}, "sites": [["Y", "4i", 0.2622, 0, 0.2751], ["Mg", "2a", 0, 0, 0], ["Te", "4i", 0.1145, 0, 0.4374], ["Te", "4i", 0.3733, 0, 0.0292]], "relaxed_in": "r²SCAN+rVV10", "before_relaxation": {"source": "a calculated one from the Alexandria database", "space_group": "C2/m", "cell": {"a": 15.886, "b": 4.327, "c": 7.563, "beta": 118.07}, "sites": [["Y", "4i", 0.261, 0, 0.2745], ["Mg", "2a", 0, 0, 0], ["Te", "4i", 0.1154, 0, 0.4383], ["Te", "4i", 0.3731, 0, 0.03]]}}, "notes_on_the_results": {"notes": ["Through its 6 Te, Y shares a face with 1 Mg, edges with 6 Y, and corners with 6 Mg. Through its 6 Te, Mg shares faces with 2 Y, edges with 2 Mg, and corners with 12 Y.", "Another structure of this formula, one built by analogy in space group Fd-3m, lies 2 meV per atom below the crystal, which counts as a tie, and its volume is about 9% larger.", "No moments survive from a start with parallel spins.", "The band gap is indirect, from Γ to a point near k = (1, 0.49, −0.5). The least direct gap lies at Γ. Here k is in the reciprocal axes of the conventional cell."], "on_the_method": {"known_error": "On compounds with a large volume per atom in our tests, it missed measured formation enthalpies by 0.06 eV per atom and volumes by 1.7% on average. Its competing phases and elements may have used any of our builds. Put on one zero, their energies agreed within 0.13 meV per atom in nine of ten, but about one magnetic run in fifty ended in another state."}}, "run_times": {"relaxation_and_ground_state": ["The learned potential PET-MAD, first guess at the structure, which DFT may not use (7 atoms): 13 s on 4 vCPUs (AMD EPYC).", "r²SCAN+rVV10 single point, 3 runs (7 atoms): from 7 s (36 k-points) to 13 s (48 k-points, spin-polarised) on 4 vCPUs (AMD EPYC), summing to 28 s.", "r²SCAN+rVV10 relaxation (7 atoms, 48 k-points, 6 steps): 11 s on 4 vCPUs (AMD EPYC).", "r²SCAN+rVV10 single point with band energies (7 atoms, 48 k-points, bands at 91 k-points): 8 s on 16 vCPUs (AMD EPYC).", "r²SCAN+rVV10 single point with band energies (7 atoms, 48 k-points, bands at 13 k-points): 8 s on 4 vCPUs (AMD EPYC).", "r²SCAN+rVV10+SOC single point with band energies, 2 runs (7 atoms, 36 k-points): 7 s (bands at 10 k-points) and 7 s (with a search for the band edges over many further k-points) on 16 vCPUs (AMD EPYC).", "Together these used 9.9 vCPU-minutes."]}}